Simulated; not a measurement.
{"formula": "Cs3NaZn2F8", "space_group": "P-3m1", "property": "band gap", "method": {"name": "HSE06, without phonons or spin–orbit coupling, but for the values that name the coupling", "program": "dft"}, "values": {"band_gap_eV": 7.36, "gap_type": "direct", "valence_top_at": "Γ", "conduction_bottom_at": "Γ", "least_direct_gap_eV": 7.36, "band_gap_with_spin_orbit_eV": 7.34}, "structure": {"cell": {"a": 6.19, "c": 8.139}, "sites": [["Cs", "1a", 0, 0, 0], ["Cs", "2d", "1/3", "2/3", 0.3463], ["Na", "1b", 0, 0, 0.5], ["Zn", "2d", "1/3", "2/3", 0.7722], ["F", "2d", "1/3", "2/3", 0.0001], ["F", "6i", 0.1704, 0.8296, 0.6757]], "relaxed_in": "r²SCAN", "starting_structure": "a calculated one from the Alexandria database"}, "ground_state": {"method": "r²SCAN", "program": "dft", "energy_above_hull_meV_per_atom": 39, "band_gap_eV": 5.82, "magnetic_order": "none"}, "notes_on_the_results": {"notes": ["The gap with spin–orbit coupling is HSE06's, less the 0.02 eV that the coupling takes from the gap in r²SCAN on this structure."], "on_the_method": {"known_error": "In our tests on 19 halides to which it gave over 6 eV, HSE06 was 2 eV narrower than the measured gap on average."}}, "run_times": {"this_property": ["HSE06 single point with band energies (14 atoms, 18 k-points, bands at 2 k-points): 10 s on 16 vCPUs (AMD EPYC).", "r²SCAN+SOC single point with band energies (14 atoms, 36 k-points, with a search for the band edges over many further k-points): 8 s on 16 vCPUs (AMD EPYC).", "Together these used 4.8 vCPU-minutes.", "Of these, the runs added for a study of the band edges with spin–orbit coupling (methods run: r²SCAN+SOC) used 2.1 vCPU-minutes.", "A calculation may also rest on runs that weren't added for it."]}}